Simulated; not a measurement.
{"material": "perovskite LaAlO₃, as a (001) film at −1% biaxial strain", "wanted": "its permittivity, soft modes and gap, as a capacitor's dielectric", "series": ["perovskite LaAlO₃, as a (001) film under biaxial strain: the strain changes", "perovskite LaMO₃, as a (001) film at −1% biaxial strain: M changes"], "method": "Plane-wave PAW DFT in VASP 6.6.1 (a patched build, r10), at 0 K and without spin, in a neutral periodic cell, La₄Al₄O₁₂. It has a cutoff of 600 eV, mostly the GW potentials, a correction for Pulay stress, and 16 k-points, moved a quarter of a step off Γ. The learned potential PET-MAD searched for distortions from 34 shaken starts, in 2 orientations, and PBEsol relaxed its lowest 2 minima and went on from the lowest. Each functional relaxed the atoms and the lattice itself, and went on downhill wherever a vibration at Γ was unstable, alone or with a strain, whose stiffness was taken from the learned potential. So only distortions with this cell's period were tried. The film is a bulk cell with no surfaces, which can stretch and shear out of its plane. Its strain is counted from the stress-free cell's lattice in the same functional, made cubic at its own volume, and is positive in tension. Force constants are by central differences: along all 57 directions in PBEsol, and along the soft and polar ones (10 in r²SCAN+rVV10 and 10 in the LDA) in the others, with PBEsol's between the rest. Optical permittivities and Born charges are by perturbation theory, which VASP doesn't have for meta-GGAs. So each permittivity that is labelled r²SCAN+rVV10 has that functional's structure and forces, but PBEsol's optical part and Born charges on that structure. For fields of 1 MV/cm, the atoms are relaxed at fixed strain under the field's forces on their zero-field Born charges, with the symmetry that the field leaves. Gaps are on a finer mesh through Γ. A hybrid's is for the r²SCAN+rVV10 structure, as PBEsol's gap there plus the hybrid's change from it on a coarse mesh. The dielectric-dependent hybrid is PBE0 with its share of exact exchange set to 1 over PBEsol's mean optical permittivity there.", "definitions": "Permittivities are relative and at fixed strain, for one domain with classical ions at 0 K, and have no part from moving walls, hopping defects or carriers. a, b and c are the conventional axes of the ideal perovskite structure, as this cell deforms them. Where it shears them, values along a, b and c are along the three perpendicular directions that lie nearest to them. A mean is a third of the trace. A numerical range is for every force constant being 0.1 eV/Å² stiffer or softer, and a permittivity is given as over a value where a direction that carries a dipole is too flat to resolve. The permittivity between two fields is the change in electric displacement over the change in field, each applied to the relaxed cell. An axis's soft mode is the lowest transverse vibration that gives at least a tenth of the ions' permittivity along it, or else the one that gives most. Where several give about a tenth, a slight change in the forces can change which that is. Even with no strain, a film's plane can split equal vibrations, and so their share. A negative frequency is an imaginary one. A polar distortion is one that allows a polarisation which the ions on their ideal sites wouldn't, and may be only a dopant's off-centring. Shifts are from the nearest ideal sites, less the anions' mean shift. Their polarisation has no part from the electrons, and includes that of the atoms that move around a dopant or vacancy, which isn't ferroelectricity. Space groups hold within 0.012 Å, and coordinations are Hoppe's effective ones. A cell's framework is the bonds of the cations on Al's sites, up to 1.3 times each one's mean length. The cell counts as its phase while it keeps most of the ideal framework's bonds, gains few others, and keeps roughly its shape, so it may be tilted, distorted, or rebuilt around a dopant.", "known_errors": ["Against measurements, where the first method is judged by marks that were set beforehand. In these checks alone, a cell with any polar distortion counts as having a 1/ε of 0, since none of the measured crystals is ferroelectric.", "1/ε of zirconates, hafnates, scandates and like perovskites at room temperature, in r²SCAN+rVV10, PBEsol and the LDA: 22 values are off by a mean 10%, 13% and 11%, or with signs −2.5%, −8% and −2.3% (mark 20%). That passes.", "1/ε between undoped oxides or their axes, in r²SCAN+rVV10, PBEsol and the LDA: 20 changes are off by 23%, 24% and 26% of their mean size (mark 50%); the sign is right in 20, 20 and 20 of 20 (mark 80%). That passes. Scored again afterwards, with each polar cell's own permittivity: 20 changes are off by 24%, 26% and 26% of their mean size; the sign is right in 20, 19 and 20 of 20.", "Anatase's soft mode under strain, with no measurement on strained rutile, in r²SCAN+rVV10, PBEsol and the LDA: 3 changes are off by 113%, 121% and 62% of their mean size (mark 50%); the sign is right in 3, 3 and 3 of 3 (mark 100%). That misses.", "The permittivity in a field has no check against measurements for such oxides.", "Undoped oxides' soft modes at room temperature, in r²SCAN+rVV10, PBEsol and the LDA: 11 values are off by a mean 17%, 27% and 15%, or with signs −14%, −27% and −9% (mark 15%). That misses.", "Lattice constants from rutile to RuO₂, IrO₂ and SnO₂, in r²SCAN+rVV10, PBEsol and the LDA: 6 changes are off by 10%, 17% and 16% of their mean size (mark 20%); the sign is right in 6, 6 and 6 of 6 (mark 100%). That passes.", "Undoped oxides' lattice constants at room temperature, in r²SCAN+rVV10, PBEsol and the LDA: 12 values are off by a mean 0.2%, 0.3% and 1.2%, or with signs −0.2%, −0.3% and −1.2% (mark 0.5%). That passes.", "Undoped oxides' optical permittivity, which for the first method is PBEsol's on its structure, in r²SCAN+rVV10, PBEsol and the LDA: 7 values are off by a mean 15%, 16% and 15%, or with signs 15%, 16% and 15% (mark 10%). That misses.", "Undoped oxides' gaps, mostly optical ones, in HSE06, the dielectric-dependent hybrid, r²SCAN+rVV10, PBEsol and the LDA: 18 values are off by a mean 8%, 6%, 29%, 42% and 40%, or with signs −2.6%, 3.0%, −29%, −42% and −40% (mark 10%); 11 changes are off by 38%, 20%, 38%, 48% and 43% of their mean size (mark 50%); the sign is right in 10, 11, 10, 9 and 10 of 11 (mark 80%). That passes.", "A ferroelectric cell's permittivity is that of one frozen domain. So a dopant or strain that makes it more polar can lower it here, and yet raise it at room temperature, by bringing the Curie point nearer. No such permittivity has a check against measurements.", "A finer k-mesh moved a soft mode's force constant by up to 0.1 eV/Å² in rutile, anatase and SrTiO₃, which is about 3% of a permittivity of 100, and 30% of one of 1,000. Equivalent axes can differ by as much. Four cases were repeated whole on finer meshes, which moved their gaps by under 1%.", "In the first 63 repeats in Quantum ESPRESSO, with other potentials, PBEsol's 1/ε differed by a median 3%. Soft crystals differed more: KTaO₃'s permittivity was about 330 here and 2,500 there, and BaO's 109 and 75.", "The learned potential slightly favours polar forms. Of the first 135 cells that were searched again from another seed, two ended lower, by 1 and 4 meV per formula unit. "], "static_permittivity_normal_to_the_film": {"r²SCAN+rVV10": 27.2, "PBEsol": 27.3, "LDA": 25.7}, "static_permittivity_along_a_b_c": {"r²SCAN+rVV10": [23.9, 23.9, 27.2], "PBEsol": [25.1, 25.1, 27.3], "LDA": [23.5, 23.5, 25.7]}, "mean_static_permittivity": {"r²SCAN+rVV10": 25.0, "PBEsol": 25.8, "LDA": 24.2}, "optical_permittivity_along_a_b_c": {"PBEsol on the r²SCAN+rVV10 structure": [4.77, 4.77, 4.89], "PBEsol": [4.72, 4.72, 4.89], "LDA": [4.71, 4.71, 4.85]}, "normal to the film": {"static_permittivity's_numerical_range": {"r²SCAN+rVV10": [26.8, 27.5], "PBEsol": [27.0, 27.7], "LDA": [25.5, 26.0]}, "permittivity_between_fields_of_±1_MV_per_cm": {"r²SCAN+rVV10": 27.2, "PBEsol": 27.4, "LDA": 25.8}, "polarisation_gained_in_each_field_uC_per_cm2": {"r²SCAN+rVV10": [2.32, 2.32], "PBEsol": [2.34, 2.34], "LDA": [2.2, 2.2]}, "energy_stored_in_each_field_J_per_cm3": {"r²SCAN+rVV10": [1.14, 1.14], "PBEsol": [1.18, 1.18], "LDA": [1.12, 1.12]}}, "soft_mode_along_a_b_c_per_cm": {"r²SCAN+rVV10": [185, 185, 186], "PBEsol": [178, 178, 186], "LDA": [188, 188, 194]}, "its_share_of_the_ions'_permittivity": {"r²SCAN+rVV10": [0.78, 0.78, 0.78], "PBEsol": [0.78, 0.78, 0.77], "LDA": [0.77, 0.77, 0.76]}, "the_cell's_lowest_and_highest_optical_vibration_per_cm": {"PBEsol": [39, 764]}, "gap_eV": {"r²SCAN+rVV10": 3.86, "PBEsol": 3.35, "LDA": 3.36, "HSE06": 4.81, "dielectric-dependent hybrid": 5.19}, "dielectric-dependent_hybrid's_share_of_exact_exchange": 0.208, "space_group": {"r²SCAN+rVV10": "I4/mcm", "PBEsol": "I4/mcm", "LDA": "I4/mcm"}, "a_b_c_A": {"r²SCAN+rVV10": [3.743, 3.743, 3.818], "PBEsol": [3.742, 3.742, 3.819], "LDA": [3.711, 3.711, 3.788]}, "angles_deg": {"r²SCAN+rVV10": [90.0, 90.0, 90.0], "PBEsol": [90.0, 90.0, 90.0], "LDA": [90.0, 90.0, 90.0]}, "volume_per_formula_unit_A3": {"r²SCAN+rVV10": 53.49, "PBEsol": 53.46, "LDA": 52.16}, "mean_polar_shift_of_Al_along_a_b_c_A": {"r²SCAN+rVV10": [0.0, 0.0, 0.0], "PBEsol": [0.0, 0.0, 0.0], "LDA": [0.0, 0.0, 0.0]}, "mean_angle_at_the_anions_that_join_octahedra_deg": {"r²SCAN+rVV10": 172.4, "PBEsol": 170.3, "LDA": 171.1}, "as_a_film": {"normal_along_a_b_c": [0.0, 0.0, 1.0], "mean_stress_in_the_plane_GPa": {"r²SCAN+rVV10": -3.4, "PBEsol": -2.8, "LDA": -3.2}, "energy_over_the_stress-free_cell_meV_per_formula_unit": {"r²SCAN+rVV10": 9.9, "PBEsol": 8.0, "LDA": 8.2}}, "what_explains_them_in_r²SCAN+rVV10": {"by_element": {"La": {"mean_bond_A": 2.64, "shortest_bond_A": 2.547, "coordination": 11.4, "largest_shift_A": 0.0, "mean_PBEsol_born_charge_along_a_b_c_e": [4.38, 4.38, 4.6]}, "Al": {"mean_bond_A": 1.89, "shortest_bond_A": 1.881, "coordination": 6.0, "largest_shift_A": 0.0, "mean_PBEsol_born_charge_along_a_b_c_e": [2.91, 2.91, 2.91]}, "O": {"largest_shift_A": 0.19, "mean_PBEsol_born_charge_along_a_b_c_e": [-2.43, -2.43, -2.5]}}, "framework's_bonds": {"ideal": 24, "lost": 0, "new": 0}, "valence_edge": {"over_the_mean_potential_at_the_oxygen_cores_eV": 121.98, "elements'_shares": {"O": 0.96}}, "conduction_edge": {"over_the_mean_potential_at_the_oxygen_cores_eV": 125.85, "elements'_shares": {"La": 0.9, "O": 0.1}}}, "changes": {"from": "perovskite LaAlO₃, as a (001) film at 0% biaxial strain", "1000 over the static permittivity normal to the film": {"r²SCAN+rVV10": -1.2, "PBEsol": -0.4, "LDA": -0.4, "methods_agree_on_the_sign": "too close to tell"}, "1000 over the mean static permittivity": {"r²SCAN+rVV10": 2.0, "PBEsol": 1.5, "LDA": 2.0, "methods_agree_on_the_sign": "yes"}, "the permittivity between fields of ±1 MV/cm normal to the film": {"r²SCAN+rVV10": 0.9, "PBEsol": 0.4, "LDA": 0.2, "methods_agree_on_the_sign": "too close to tell"}, "the gap, in eV": {"r²SCAN+rVV10": -0.45, "PBEsol": -0.41, "LDA": -0.39, "HSE06": -0.48, "dielectric-dependent hybrid": -0.47, "methods_agree_on_the_sign": "yes"}}, "wholly_in_r²SCAN+rVV10": {"method": "The same structure and force constants, with r²SCAN+rVV10's own optical permittivity and Born charges, from finite fields on a k-mesh of their own. In tests in PBEsol, such meshes made the optical permittivity 2 to 3% too low.", "static_permittivity_along_a_b_c": [23.3, 23.3, 26.6], "optical_permittivity_along_a_b_c": [4.36, 4.36, 4.48]}, "a_further_search": "A search three times as long as the first, from another seed, ended no more than 0.5 meV per formula unit lower in PBEsol.", "r²SCAN+rVV10_structure": {"cell_A": [[3.743, 3.743, 0.0], [3.743, -3.743, 0.0], [0.0, 0.0, -7.635]], "fractional_positions": {"La": "0.0000 0.0000 0.5000; 0.0000 0.0000 0.0000; 0.5000 0.5000 0.5000; 0.5000 0.5000 0.0000", "Al": "0.0000 0.5000 0.7500; 0.0000 0.5000 0.2500; 0.5000 0.0000 0.7500; 0.5000 0.0000 0.2500", "O": "0.0000 0.5000 0.5000; 0.0000 0.5000 0.0000; 0.2748 0.2748 0.7500; 0.5000 0.0000 0.5000; 0.2252 0.2252 0.2500; 0.5000 0.0000 0.0000; 0.2252 0.7748 0.7500; 0.2748 0.7252 0.2500; 0.7748 0.2252 0.7500; 0.7252 0.7252 0.7500; 0.7252 0.2748 0.2500; 0.7748 0.7748 0.2500"}}, "run_times": ["a search with the learned potential PET-MAD, 3 runs (20 atoms): 64 to 108 s each on 16 vCPUs (AMD EPYC, Intel Xeon).", "PBEsol relaxation in VASP, 11 runs (20 atoms): 97 to 380 s each on 16 vCPUs (AMD EPYC, Intel Xeon).", "PBEsol forces on displaced atoms in VASP, 3 runs (20 atoms): 345 to 889 s each on 16 vCPUs (AMD EPYC, Intel Xeon).", "r²SCAN+rVV10 relaxation in VASP, 2 runs (20 atoms): 621 to 671 s each on 16 vCPUs (AMD EPYC).", "PBEsol permittivity and Born charges by perturbation theory in VASP, 3 runs (20 atoms): 357 to 805 s each on 16 vCPUs (AMD EPYC).", "r²SCAN+rVV10 forces on displaced atoms in VASP, 4 runs (20 atoms): 344 to 567 s each on 16 vCPUs (AMD EPYC, Intel Xeon).", "r²SCAN+rVV10 relaxation under constant forces in VASP (20 atoms): 624 s on 16 vCPUs (AMD EPYC).", "r²SCAN+rVV10 levels on a fine mesh in VASP (20 atoms): 184 s on 16 vCPUs (Intel Xeon).", "PBEsol relaxation under constant forces in VASP (20 atoms): 160 s on 16 vCPUs (AMD EPYC).", "PBEsol levels on a fine mesh in VASP, 3 runs (20 atoms): 101 to 158 s each on 16 vCPUs (AMD EPYC).", "LDA relaxation in VASP, 2 runs (20 atoms): 136 to 229 s each on 16 vCPUs (AMD EPYC, Intel Xeon).", "LDA forces on displaced atoms in VASP, 2 runs (20 atoms): 313 to 360 s each on 16 vCPUs (AMD EPYC).", "LDA permittivity and Born charges by perturbation theory in VASP (20 atoms): 291 s on 16 vCPUs (AMD EPYC).", "LDA relaxation under constant forces in VASP (20 atoms): 83 s on 16 vCPUs (Intel Xeon).", "LDA levels on a fine mesh in VASP (20 atoms): 98 s on 16 vCPUs (Intel Xeon).", "HSE06 single point in VASP, 2 runs (20 atoms): 255 to 319 s each on 32 vCPUs (AMD EPYC).", "dielectric-dependent hybrid single point in VASP (20 atoms): 251 s on 32 vCPUs (AMD EPYC).", "r²SCAN+rVV10 permittivity and Born charges in finite fields in VASP (20 atoms): 1,572 s on 32 vCPUs (AMD EPYC)."]}